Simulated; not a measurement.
{"formula": "CsCuNpTe3", "space_group": "Cmcm", "property": "magnetic ground state among collinear orders", "method": {"name": "r²SCAN+rVV10", "program": "dft", "known_error": "On compounds of Ce, Yb and the actinides in our tests, it told rightly whether a magnet has a net moment or is an antiferromagnet in 29 of 41, and gave moments to 30 of 43 that have no magnetic order."}, "notes": ["The moments are spins alone, and a site's is that within a sphere whose radius is about 0.4 of its atom's shortest bond.", "The values with spin–orbit coupling rest on a further run, with no atom moved and the spins started along c. All the others leave it out. A small change in an actinide's spin doesn't show that the coupling matters little.", "A partly filled 5f shell has several states in r²SCAN, and a calculation can end in one that is up to 0.1 eV per atom above the lowest, with another gap and another ranking of the magnetic orders.", "The moments on neptunium are the spins alone, without the orbital moment, which opposes the spin and is usually as large or larger. The real moments on neptunium, and their order, may be quite different, or they may vanish.", "The fillings of the 5f orbitals in these states weren't compared, so some of the difference between them may not be a coupling of the spins.", "With moments on an open 5f shell, the gap in r²SCAN+rVV10 was typically one to two thirds of HSE06's in our tests, both without spin–orbit coupling, which may narrow them."], "caution": "Some of these results are doubtful; see the notes after them.", "structure": {"cell": {"a": 4.357, "b": 16.632, "c": 11.431}, "sites": [["Cs", "4c", 0, 0.2578, 0.25], ["Cu", "4c", 0, 0.5351, 0.25], ["Np", "4a", 0, 0, 0], ["Te", "4c", 0, 0.9434, 0.25], ["Te", "8f", 0, 0.3776, 0.56]], "relaxed_in": "r²SCAN+rVV10", "starting_structure": "a calculated one from the Open Quantum Materials Database"}, "values": {"magnetic_order": "antiferromagnetic", "kind_of_order_is_decided_in_this_method": true, "net_moment_μB_per_formula_unit": 0.0, "site_moments_μB": {"Np": [3.32, -3.32]}, "with_spin_orbit": {"sizes_of_spin_moments_μB": {"Np": 3.14}}, "without_it_on_the_same_k_points": {"sizes_of_spin_moments_μB": {"Np": 3.32}}, "list_of_orders": [{"order": "the ground state's order (spins opposed in all of the Np–Np pairs at 4.35 Å, all at 5.76 Å and half at 8.57 Å)", "energy_meV_per_magnetic_atom": -48}, {"order": "spins opposed in all of the Np–Np pairs at 4.35 Å, half at 5.76 Å and half at 8.57 Å", "energy_meV_per_magnetic_atom": -46}, {"order": "spins opposed in none of the Np–Np pairs at 4.35 Å, none at 5.76 Å and all at 8.57 Å", "energy_meV_per_magnetic_atom": -2.6}, {"order": "parallel spins", "energy_meV_per_magnetic_atom": 0}]}, "ground_state": {"method": "r²SCAN+rVV10", "program": "dft", "energy_above_hull_meV_per_atom": 0}, "notes_on_the_results": {"notes": ["By their coarse meshes of k-points, the list's energies can be several meV off.", "Spins are opposed in all of the Np–Np pairs at 4.36 Å and in all at 5.72 Å. The spins form alternating (112) layers, 3.4 Å apart. The pairs that Te bridges at over 140° are Np–Te–Np at 5.72 Å (144°), all opposed.", "This is the lowest state found from nine collinear starts. The list's distances and energies, per Np, are from rougher runs with fewer k-points, on the structure relaxed from parallel spins. With the two compared states relaxed and with the full k-points, this state lies 51 meV per Np below parallel spins. The list leaves out further states, from +4.3 up. In the list, the states at −2.6 and 0 are metals.", "The ground state's band edges weren't searched for again with spin–orbit coupling, so its gap with that may be too wide."]}}